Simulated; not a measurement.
{"series": "The Sr–Zn system: Hall coefficients", "what_changes": "the structure, and the share of Zn where the formulas differ", "about": "These values are gathered from the members' own records, and the series may have further members that aren't given here. A pair of members is compared in the methods that have both. The methods disagree on it if two put it in opposite orders, each by more than any stated margin, and it's otherwise too close to tell if one is within that margin. Signs are counted likewise. A percentage is null where the mean size is within the margin. Agreement between methods doesn't show that they're right.", "quantities": [{"quantity": "the mean weak-field Hall coefficient at 295 K, for equal mean free paths, in 1e-10 m³/C", "methods_and_checks": ["Plane-wave PAW DFT, on perfect crystals at zero pressure, some of which may really be disordered, or stable only at another pressure or temperature. The main method is r²SCAN. Every method takes the main one's 0 K lattice. The transport is semiclassical, and the scattering isn't calculated: all states are assumed to have equal paths. The mean is a third of the Hall tensor's trace, and is negative for electrons. Our Hall coefficients missed their lab check, which was fixed beforehand for equal paths. In 15 nonmagnetic compounds at room temperature, two of them silicides and none an aluminide, the main method's differed from the measured ones by a median 59%, with one sign wrong, and 5 of 14 elements' signs were wrong too. For equal times the compounds' differed by 57%, with no sign wrong. With the phonons' own scattering they differed by 39%, with no sign wrong, in the 14 that gave a value. Most of the measurements are of films or were read off figures, and three doubtful ones were left out. Other studies of three of our worst misses, which we looked for only afterwards, differ from those used by up to tenfold and lie nearer to ours, so these figures may overstate our errors up to twofold."], "members": [{"member": "SrZn2 (Imma)", "note": "In HSE06 the program warned of a possible lower state, with a gap or unpaired spins, though true metals can get that warning too. None was searched for. The mean Hall coefficient's sign depends on the scattering: r²SCAN's for equal paths is the opposite of that for equal times, and so may be wrong. In r²SCAN its bands' parts of the mean Hall coefficient for equal paths nearly cancel, so unequal scattering could change even its sign.", "r²SCAN": -0.033, "PBEsol": 0.035, "LAK": -0.07, "HSE06": 0.146, "r²SCAN with spin–orbit coupling": -0.059}, {"member": "SrZn5 (P6/mmm)", "note": "In HSE06 the program warned of a possible lower state, with a gap or unpaired spins, though true metals can get that warning too. None was searched for.", "r²SCAN": 1.2, "PBEsol": 1.06, "LAK": 1.31, "HSE06": 1.23, "r²SCAN with spin–orbit coupling": 1.21}, {"member": "SrZn5 (Pnma)", "note": "In HSE06 the program warned of a possible lower state, with a gap or unpaired spins, though true metals can get that warning too. None was searched for. For a field along at least one axis, the Hall coefficient's sign depends on the scattering.", "r²SCAN": 3.43, "PBEsol": 2.64, "LAK": 3.77, "HSE06": 3.82, "r²SCAN with spin–orbit coupling": 3.48}, {"member": "SrZn11 (I4_1/amd)", "note": "The mean Hall coefficient's sign depends on the scattering: r²SCAN's for equal paths is the opposite of that for equal times, and so may be wrong. In r²SCAN its bands' parts of the mean Hall coefficient for equal paths nearly cancel, so unequal scattering could change even its sign.", "r²SCAN": 1.93, "PBEsol": 1.59, "LAK": 1.88, "HSE06": 2.06, "r²SCAN with spin–orbit coupling": 1.94}], "agreement": {"margin": 0.05, "all methods": {"on_each_member's_sign": {"agree": 3, "disagree": 1}, "on_each_pair's_order": {"agree": 6, "disagree": 0}}, "PBEsol against r²SCAN": {"on_each_member's_sign": {"agree": 3, "disagree": 0, "too_close_to_tell": 1}, "on_each_pair's_order": {"agree": 6, "disagree": 0}, "mean_difference": -0.3, "mean_absolute_difference_as_percent_of_the_mean_size": 20.3, "mean_absolute_difference_in_changes_between_members_as_percent_of_their_mean_size": 24.9}, "LAK against r²SCAN": {"on_each_member's_sign": {"agree": 3, "disagree": 0, "too_close_to_tell": 1}, "on_each_pair's_order": {"agree": 6, "disagree": 0}, "mean_difference": 0.0907, "mean_absolute_difference_as_percent_of_the_mean_size": 8.1, "mean_absolute_difference_in_changes_between_members_as_percent_of_their_mean_size": 11.8}, "HSE06 against r²SCAN": {"on_each_member's_sign": {"agree": 3, "disagree": 0, "too_close_to_tell": 1}, "on_each_pair's_order": {"agree": 6, "disagree": 0}, "mean_difference": 0.182, "mean_absolute_difference_as_percent_of_the_mean_size": 11.1, "mean_absolute_difference_in_changes_between_members_as_percent_of_their_mean_size": 10.2}, "r²SCAN with spin–orbit coupling against r²SCAN": {"on_each_member's_sign": {"agree": 3, "disagree": 0, "too_close_to_tell": 1}, "on_each_pair's_order": {"agree": 6, "disagree": 0}, "mean_difference": 0.011, "mean_absolute_difference_as_percent_of_the_mean_size": 1.5, "mean_absolute_difference_in_changes_between_members_as_percent_of_their_mean_size": 2.1}}}, {"quantity": "the mean weak-field Hall coefficient at 295 K, for equal relaxation times, in 1e-10 m³/C", "methods_and_checks": ["Plane-wave PAW DFT, on perfect crystals at zero pressure, some of which may really be disordered, or stable only at another pressure or temperature. The main method is r²SCAN. Every method takes the main one's 0 K lattice. The transport is semiclassical, and the scattering isn't calculated: all states are assumed to have equal times. The mean is a third of the Hall tensor's trace, and is negative for electrons. Our Hall coefficients missed their lab check, which was fixed beforehand for equal paths. In 15 nonmagnetic compounds at room temperature, two of them silicides and none an aluminide, the main method's differed from the measured ones by a median 59%, with one sign wrong, and 5 of 14 elements' signs were wrong too. For equal times the compounds' differed by 57%, with no sign wrong. With the phonons' own scattering they differed by 39%, with no sign wrong, in the 14 that gave a value. Most of the measurements are of films or were read off figures, and three doubtful ones were left out. Other studies of three of our worst misses, which we looked for only afterwards, differ from those used by up to tenfold and lie nearer to ours, so these figures may overstate our errors up to twofold."], "members": [{"member": "SrZn2 (Imma)", "note": "In HSE06 the program warned of a possible lower state, with a gap or unpaired spins, though true metals can get that warning too. None was searched for. The mean Hall coefficient's sign depends on the scattering: r²SCAN's for equal paths is the opposite of that for equal times, and so may be wrong. In r²SCAN its bands' parts of the mean Hall coefficient for equal paths nearly cancel, so unequal scattering could change even its sign.", "r²SCAN": 2.17, "PBEsol": 1.11, "LAK": 1.96, "HSE06": 1.72, "r²SCAN with spin–orbit coupling": 2.34}, {"member": "SrZn5 (P6/mmm)", "note": "In HSE06 the program warned of a possible lower state, with a gap or unpaired spins, though true metals can get that warning too. None was searched for.", "r²SCAN": 0.541, "PBEsol": 0.375, "LAK": 0.687, "HSE06": 0.51, "r²SCAN with spin–orbit coupling": 0.564}, {"member": "SrZn5 (Pnma)", "note": "In HSE06 the program warned of a possible lower state, with a gap or unpaired spins, though true metals can get that warning too. None was searched for. For a field along at least one axis, the Hall coefficient's sign depends on the scattering.", "r²SCAN": 0.125, "PBEsol": -0.024, "LAK": 0.297, "HSE06": 0.477, "r²SCAN with spin–orbit coupling": 0.141}, {"member": "SrZn11 (I4_1/amd)", "note": "The mean Hall coefficient's sign depends on the scattering: r²SCAN's for equal paths is the opposite of that for equal times, and so may be wrong. In r²SCAN its bands' parts of the mean Hall coefficient for equal paths nearly cancel, so unequal scattering could change even its sign.", "r²SCAN": -1.22, "PBEsol": -1.21, "LAK": -1.63, "HSE06": -1.27, "r²SCAN with spin–orbit coupling": -1.24}], "agreement": {"margin": 0.05, "all methods": {"on_each_member's_sign": {"agree": 3, "disagree": 0, "too_close_to_tell": 1}, "on_each_pair's_order": {"agree": 5, "disagree": 0, "too_close_to_tell": 1}}, "PBEsol against r²SCAN": {"on_each_member's_sign": {"agree": 3, "disagree": 0, "too_close_to_tell": 1}, "on_each_pair's_order": {"agree": 6, "disagree": 0}, "mean_difference": -0.341, "mean_absolute_difference_as_percent_of_the_mean_size": 34.1, "mean_absolute_difference_in_changes_between_members_as_percent_of_their_mean_size": 30.5}, "LAK against r²SCAN": {"on_each_member's_sign": {"agree": 4, "disagree": 0}, "on_each_pair's_order": {"agree": 6, "disagree": 0}, "mean_difference": -0.0755, "mean_absolute_difference_as_percent_of_the_mean_size": 23.1, "mean_absolute_difference_in_changes_between_members_as_percent_of_their_mean_size": 19.9}, "HSE06 against r²SCAN": {"on_each_member's_sign": {"agree": 4, "disagree": 0}, "on_each_pair's_order": {"agree": 5, "disagree": 0, "too_close_to_tell": 1}, "mean_difference": -0.0448, "mean_absolute_difference_as_percent_of_the_mean_size": 21.8, "mean_absolute_difference_in_changes_between_members_as_percent_of_their_mean_size": 22.9}, "r²SCAN with spin–orbit coupling against r²SCAN": {"on_each_member's_sign": {"agree": 4, "disagree": 0}, "on_each_pair's_order": {"agree": 6, "disagree": 0}, "mean_difference": 0.0472, "mean_absolute_difference_as_percent_of_the_mean_size": 5.6, "mean_absolute_difference_in_changes_between_members_as_percent_of_their_mean_size": 5.5}}}, {"quantity": "the transverse magnetoresistance at 295 K, in 10 T and for a path of 10 nm, in %", "methods_and_checks": ["Plane-wave PAW DFT, on perfect crystals at zero pressure, some of which may really be disordered, or stable only at another pressure or temperature. The main method is r²SCAN. Every method takes the main one's 0 K lattice. The transport is semiclassical, and the scattering isn't calculated: all states are assumed to have equal paths. It's a mean over three axes at right angles, and has no lab check."], "members": [{"member": "SrZn2 (Imma)", "note": "In HSE06 the program warned of a possible lower state, with a gap or unpaired spins, though true metals can get that warning too. None was searched for.", "r²SCAN": 3.1, "PBEsol": 3.2, "LAK": 2.8, "HSE06": 3.0, "r²SCAN with spin–orbit coupling": 3.0}, {"member": "SrZn5 (P6/mmm)", "note": "In HSE06 the program warned of a possible lower state, with a gap or unpaired spins, though true metals can get that warning too. None was searched for.", "r²SCAN": 2.6, "PBEsol": 2.8, "LAK": 2.6, "HSE06": 2.7, "r²SCAN with spin–orbit coupling": 2.6}, {"member": "SrZn5 (Pnma)", "note": "In HSE06 the program warned of a possible lower state, with a gap or unpaired spins, though true metals can get that warning too. None was searched for.", "r²SCAN": 5.4, "PBEsol": 5.6, "LAK": 5.6, "HSE06": 5.4, "r²SCAN with spin–orbit coupling": 6.9}, {"member": "SrZn11 (I4_1/amd)", "r²SCAN": 3.3, "PBEsol": 3.5, "LAK": 3.2, "HSE06": 3.3, "r²SCAN with spin–orbit coupling": 3.3}], "agreement": {"margin": 0.01, "all methods": {"on_each_member's_sign": {"agree": 4, "disagree": 0}, "on_each_pair's_order": {"agree": 6, "disagree": 0}}, "PBEsol against r²SCAN": {"on_each_member's_sign": {"agree": 4, "disagree": 0}, "on_each_pair's_order": {"agree": 6, "disagree": 0}, "mean_difference": 0.175, "mean_absolute_difference_as_percent_of_the_mean_size": 4.9, "mean_absolute_difference_in_changes_between_members_as_percent_of_their_mean_size": 3.5}, "LAK against r²SCAN": {"on_each_member's_sign": {"agree": 4, "disagree": 0}, "on_each_pair's_order": {"agree": 6, "disagree": 0}, "mean_difference": -0.05, "mean_absolute_difference_as_percent_of_the_mean_size": 4.2, "mean_absolute_difference_in_changes_between_members_as_percent_of_their_mean_size": 18.6}, "HSE06 against r²SCAN": {"on_each_member's_sign": {"agree": 4, "disagree": 0}, "on_each_pair's_order": {"agree": 6, "disagree": 0}, "mean_difference": 0.0, "mean_absolute_difference_as_percent_of_the_mean_size": 1.4, "mean_absolute_difference_in_changes_between_members_as_percent_of_their_mean_size": 7.0}, "r²SCAN with spin–orbit coupling against r²SCAN": {"on_each_member's_sign": {"agree": 4, "disagree": 0}, "on_each_pair's_order": {"agree": 6, "disagree": 0}, "mean_difference": 0.35, "mean_absolute_difference_as_percent_of_the_mean_size": 11.1, "mean_absolute_difference_in_changes_between_members_as_percent_of_their_mean_size": 55.8}}}]}